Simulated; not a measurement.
{"formula": "AgCdGaTe3", "space_group": "Cm", "property": "second-order optical susceptibility", "method": {"name": "r²SCAN perturbation theory to third order, for the electrons at low frequency with the ions held, on the structure from r²SCAN+rVV10", "program": "The DFT code, with our own scripts for the figures over directions", "known_error": "The error of these figures isn't known, since our tests against measurement counted no such run."}, "notes": ["The response has local fields but no excitons, and keeps r²SCAN's own gap, which is about 0.3 eV on its k-mesh, though a mesh can miss the band edges.", "If spin–orbit coupling, which this response leaves out, makes the real gap narrower than r²SCAN's is without it, the electrons' response is probably larger, and if it closes or inverts the gap these values don't hold.", "The remaining notes are on the crystal's structure and ground state.", "The ground state's two gaps alone don't show whether spin–orbit coupling has inverted the bands.", "r²SCAN+rVV10 puts Cu's and Ag's filled d levels too high, so such a compound's gap is typically 0.6 to 1.1 eV too narrow, and can close.", "With spin–orbit coupling a gap in r²SCAN+rVV10 is usually too narrow, unless the bands are inverted, so it needn't be nearer the real one than the gap without."], "values": {"powder_d_pm_per_V": null, "largest_d_with_pump_and_harmonic_polarised_alike_pm_per_V": null}, "structure": {"cell": {"a": 14.825, "b": 4.427, "c": 6.43, "beta": 115.76}, "sites": [["Ag", "2a", 0, 0, 0], ["Cd", "2a", 0.3273, 0, 0.3238], ["Ga", "2a", 0.6592, 0, 0.6402], ["Te", "2a", 0.1593, 0, 0.8831], ["Te", "2a", 0.5006, 0, 0.2534], ["Te", "2a", 0.8247, 0, 0.59]], "relaxed_in": "r²SCAN+rVV10", "starting_structure": "a calculated one, made by putting other elements into a structure from the Materials Project or the Crystallography Open Database and relaxing it with the learned potential PET-OMat"}, "ground_state": {"method": "r²SCAN+rVV10", "program": "dft", "energy_above_hull_meV_per_atom": 22, "magnetic_order": "none"}, "notes_on_the_results": {"notes": ["This run failed a check, so its figures are only in these notes, as calculated, and aren't given as values. In r²SCAN+rVV10 the gap is only 0.30 eV, just under our limit of 0.3 eV, below which a response of third order may be far off. In r²SCAN+rVV10 the least direct gap is only 0.30 eV, under our limit of 0.7 eV, below which a response of third order depends strongly on the gap, and may not be converged.", "d = χ⁽²⁾/2 in pm/V, with x along a, y along b and z normal to both: d₁₁ = +254, d₁₃ = −132, d₃₃ = −127, d₁₂ = −124, d₃₂ = +89.5, d₃₁ = −62.5, and symmetry gives the rest.", "Kurtz and Perry's root mean square over orientations, as for a powder, is 162 pm/V. With the pump and its harmonic polarised alike, d reaches 266 pm/V, at θ = 83° from z and φ = 180° from x.", "The electrons' refractive index at low frequency is 3.052 for light polarised at θ = 58° from z and φ = 0° from x; 3.092 at θ = 32° from z and φ = 180° from x; 3.186 along b (x lies along a, and z is normal to a and b). Miller's ratio, the powder's d over the cube of the mean susceptibility of 8.68, is 0.248 pm/V. The run bounds its own numerical error at 2.36 pm/V in an entry of d."]}, "run_times": {"this_property": ["r²SCAN DFPT Raman tensors and χ⁽²⁾ with their ground state (6 atoms, 100 k-points, 1,183-point k-mesh for the density and further k-points of its own for the field's response): 20 min on 16 vCPUs (AMD EPYC)."]}}